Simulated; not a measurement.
{"formula": "SrMgF4", "space_group": "P2_1", "property": "electric field gradients and quadrupole couplings", "method": {"name": "r²SCAN", "program": "dft", "known_error": "In our tests on 74 crystals, 83 quadrupole couplings of various elements lay typically 10% from the measured ones, and within 25% four times in five, though small ones can be far off."}, "notes": ["The gradients are for atoms at rest. Vzz is the tensor's principal value of largest size. A coupling is the size of eQVzz/h, for the isotope's tabulated quadrupole moment Q (Stone, IAEA, INDC(NDS)-0833, 2021). A site's number counts its element's sites in the structure's order.", "The remaining notes are on the crystal's structure and ground state.", "The gap of a halide in r²SCAN is typically 25 to 35% too narrow, by our tests."], "caution": "Some of these results are doubtful; see the notes after them.", "structure": {"cell": {"a": 7.473, "b": 16.888, "c": 7.801, "beta": 105}, "sites": [["Sr", "2a", 0.1576, 0, 0.1632], ["Sr", "2a", 0.1521, 0.67, 0.6604], ["Sr", "2a", 0.1681, 0.3349, 0.6652], ["Sr", "2a", 0.1821, 0.6799, 0.1679], ["Sr", "2a", 0.2151, 0.0187, 0.683], ["Sr", "2a", 0.2318, 0.3542, 0.1828], ["Mg", "2a", 0.3263, 0.8596, 0.4563], ["Mg", "2a", 0.3262, 0.8571, 0.9559], ["Mg", "2a", 0.3319, 0.1936, 0.9598], ["Mg", "2a", 0.3387, 0.1927, 0.4557], ["Mg", "2a", 0.3383, 0.5245, 0.4621], ["Mg", "2a", 0.3428, 0.5251, 0.9584], ["F", "2a", 0.0892, 0.9198, 0.8712], ["F", "2a", 0.0958, 0.5839, 0.3864], ["F", "2a", 0.0984, 0.9248, 0.4287], ["F", "2a", 0.1006, 0.2591, 0.9276], ["F", "2a", 0.113, 0.2598, 0.3744], ["F", "2a", 0.1118, 0.5888, 0.9134], ["F", "2a", 0.16, 0.7656, 0.4276], ["F", "2a", 0.171, 0.1002, 0.4007], ["F", "2a", 0.172, 0.4334, 0.9029], ["F", "2a", 0.177, 0.0989, 0.9388], ["F", "2a", 0.2124, 0.4256, 0.446], ["F", "2a", 0.2091, 0.756, 0.9098], ["F", "2a", 0.275, 0.1906, 0.6921], ["F", "2a", 0.2763, 0.859, 0.1942], ["F", "2a", 0.3372, 0.5467, 0.7099], ["F", "2a", 0.3495, 0.507, 0.2118], ["F", "2a", 0.3821, 0.8705, 0.7192], ["F", "2a", 0.3841, 0.2072, 0.2193], ["F", "2a", 0.4206, 0.9723, 0.4557], ["F", "2a", 0.4237, 0.9681, 0.0051], ["F", "2a", 0.4312, 0.3054, 0.9497], ["F", "2a", 0.4344, 0.634, 0.4464], ["F", "2a", 0.4515, 0.2982, 0.5249], ["F", "2a", 0.4521, 0.63, 0.0381]], "relaxed_in": "r²SCAN", "starting_structure": "a measured one from the Crystallography Open Database"}, "values": {"sites": {"Sr1": {"Vzz_1e21_V_per_m2": 6.35, "asymmetry": 0.45, "isotope": "87Sr", "quadrupole_coupling_size_MHz": 46.9, "highest_NQR_line_MHz": 7.68}, "Sr2": {"Vzz_1e21_V_per_m2": 8.58, "asymmetry": 0.38, "isotope": "87Sr", "quadrupole_coupling_size_MHz": 63.3, "highest_NQR_line_MHz": 10.4}, "Sr3": {"Vzz_1e21_V_per_m2": 6.86, "asymmetry": 0.57, "isotope": "87Sr", "quadrupole_coupling_size_MHz": 50.6, "highest_NQR_line_MHz": 8.2}, "Sr4": {"Vzz_1e21_V_per_m2": 7.16, "asymmetry": 0.74, "isotope": "87Sr", "quadrupole_coupling_size_MHz": 52.8, "highest_NQR_line_MHz": 8.4}, "Sr5": {"Vzz_1e21_V_per_m2": 6.52, "asymmetry": 0.69, "isotope": "87Sr", "quadrupole_coupling_size_MHz": 48.1, "highest_NQR_line_MHz": 7.71}, "Sr6": {"Vzz_1e21_V_per_m2": 5.54, "asymmetry": 0.83, "isotope": "87Sr", "quadrupole_coupling_size_MHz": 40.9, "highest_NQR_line_MHz": 6.41}, "Mg1": {"Vzz_1e21_V_per_m2": 0.78, "asymmetry": 0.9, "Vzz_axis": "at 82° to its shortest bond (to F)", "isotope": "25Mg", "quadrupole_coupling_size_MHz": 3.75, "highest_NQR_line_MHz": 1.01}, "Mg2": {"Vzz_1e21_V_per_m2": -0.68, "asymmetry": 0.44, "Vzz_axis": "at 19° to its shortest bond (to F)", "isotope": "25Mg", "quadrupole_coupling_size_MHz": 3.26, "highest_NQR_line_MHz": 0.943}, "Mg3": {"Vzz_1e21_V_per_m2": -0.58, "asymmetry": 0.65, "Vzz_axis": "at 28° to its shortest bond (to F)", "isotope": "25Mg", "quadrupole_coupling_size_MHz": 2.81, "highest_NQR_line_MHz": 0.788}, "Mg4": {"Vzz_1e21_V_per_m2": 0.43, "asymmetry": 0.63, "Vzz_axis": "at 88° to its shortest bond (to F)", "isotope": "25Mg", "quadrupole_coupling_size_MHz": 2.09, "highest_NQR_line_MHz": 0.588}, "Mg5": {"Vzz_1e21_V_per_m2": -0.65, "asymmetry": 0.05, "Vzz_axis": "at 18° to its shortest bond (to F)", "isotope": "25Mg", "quadrupole_coupling_size_MHz": 3.11, "highest_NQR_line_MHz": 0.931}, "Mg6": {"Vzz_1e21_V_per_m2": -0.24, "asymmetry": 0.66, "Vzz_axis": "at 29° to its shortest bond (to F)", "isotope": "25Mg", "quadrupole_coupling_size_MHz": 1.14, "highest_NQR_line_MHz": 0.32}, "F1": {"Vzz_1e21_V_per_m2": -1.41, "asymmetry": 0.98}, "F2": {"Vzz_1e21_V_per_m2": 1.25, "asymmetry": 0.55}, "F3": {"Vzz_1e21_V_per_m2": -1.48, "asymmetry": 0.79}, "F4": {"Vzz_1e21_V_per_m2": -1.09, "asymmetry": 0.96}, "F5": {"Vzz_1e21_V_per_m2": -1.03, "asymmetry": 0.92}, "F6": {"Vzz_1e21_V_per_m2": 1.13, "asymmetry": 0.53}, "F7": {"Vzz_1e21_V_per_m2": 2.12, "asymmetry": 0.22}, "F8": {"Vzz_1e21_V_per_m2": 1.97, "asymmetry": 0.06}, "F9": {"Vzz_1e21_V_per_m2": 1.88, "asymmetry": 0.09}, "F10": {"Vzz_1e21_V_per_m2": 2.13, "asymmetry": 0.33}, "F11": {"Vzz_1e21_V_per_m2": -2.29, "asymmetry": 0.92}, "F12": {"Vzz_1e21_V_per_m2": -2.67, "asymmetry": 0.87}, "F13": {"Vzz_1e21_V_per_m2": 3.24, "asymmetry": 0.73}, "F14": {"Vzz_1e21_V_per_m2": 3.58, "asymmetry": 0.66}, "F15": {"Vzz_1e21_V_per_m2": 3.85, "asymmetry": 0.38}, "F16": {"Vzz_1e21_V_per_m2": 3.31, "asymmetry": 0.21}, "F17": {"Vzz_1e21_V_per_m2": 3.44, "asymmetry": 0.48}, "F18": {"Vzz_1e21_V_per_m2": 3.73, "asymmetry": 0.31}, "F19": {"Vzz_1e21_V_per_m2": 2.87, "asymmetry": 0.24}, "F20": {"Vzz_1e21_V_per_m2": 2.75, "asymmetry": 0.32}, "F21": {"Vzz_1e21_V_per_m2": 3.01, "asymmetry": 0.22}, "F22": {"Vzz_1e21_V_per_m2": 2.64, "asymmetry": 0.78}, "F23": {"Vzz_1e21_V_per_m2": 3.32, "asymmetry": 0.34}, "F24": {"Vzz_1e21_V_per_m2": 3.16, "asymmetry": 0.81}}}, "ground_state": {"method": "r²SCAN", "program": "dft", "energy_above_hull_meV_per_atom": 16, "magnetic_order": "none"}, "notes_on_the_results": {"notes": ["Where the asymmetry is near 1, Vzz's sign and axis say little."]}, "run_times": {"this_property": ["r²SCAN single point with electric field gradients (72 atoms, 48 k-points): 83 s on 16 vCPUs (AMD EPYC)."]}}